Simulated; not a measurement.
{"formula": "VI2Br", "space_group": "C2/m", "property": "band gap", "method": {"name": "HSE06, without phonons or spin–orbit coupling, but for the values that name the coupling", "program": "dft", "known_error": "In our tests on 44 magnetic insulators of 3d metals, HSE06 missed the measured gap, mostly an edge of absorption, by 0.7 eV on average, and was usually too wide."}, "notes": ["The least direct gap is taken within one spin.", "HSE06 can hold up moments and open a false gap in a compound that is really a metal, as many with one d electron or a mixed valence are.", "That is with the moments along c, and is only an estimate, since a magnet's band edges may be other states in the two methods.", "Coordinates of k are in the reciprocal axes of the conventional cell.", "The remaining notes are on the crystal's structure and ground state.", "r²SCAN+U+rVV10 can choose the wrong magnetic order, or give one to a crystal that really has none."], "caution": "The crystal's structure or ground state is in some doubt; see the notes after the results.", "structure": {"cell": {"a": 6.986, "b": 11.45, "c": 7.065, "beta": 109.6}, "sites": [["V", "4g", 0, 0.1661, 0], ["I", "8j", 0.2474, 0.1742, 0.7599], ["Br", "4i", 0.2093, 0, 0.2199]], "relaxed_in": "r²SCAN+U+rVV10 (U = 1 eV on V)", "starting_structure": "a calculated one, made by putting other elements into a structure from the Materials Project or the Crystallography Open Database and relaxing it with the learned potential PET-OMat"}, "values": {"band_gap_eV": 1.4, "gap_type": "indirect", "valence_top_at": "zone-boundary point k = (0, 1, 0)", "conduction_bottom_at": "Γ", "least_direct_gap_eV": 1.45, "least_direct_gap_at": "zone-boundary point k = (0, 1, 0)", "band_gap_with_spin_orbit_eV": 1.33, "sizes_of_the_largest_moments_within_atomic_spheres_μB": {"V": 1.91}}, "ground_state": {"method": "r²SCAN+U+rVV10", "program": "dft", "energy_above_hull_meV_per_atom": 17, "band_gap_eV": 0.51, "band_gap_with_spin_orbit_eV": 0.44, "magnetic_order": "ferromagnetic", "kind_of_order_is_decided_in_this_method": false}, "notes_on_the_results": {"notes": ["Both edges belong to the majority spin.", "The gap with spin–orbit coupling is HSE06's, less the 0.07 eV that the coupling takes from the gap in r²SCAN+U+rVV10 on this structure.", "The coupling changes the ground state's gap by at most a third, and on average narrows its direct gaps by under a third of the least one, so the bands are taken not to be inverted by it.", "The remaining notes are on the crystal's structure and ground state.", "The magnetic order is undecided, since the lowest states are too close to rank with confidence.", "The gap depends on the order: in r²SCAN+U+rVV10 and on the same k-points, another state, with opposed spins and no net moment, has a gap that is 0.22 eV wider."]}, "run_times": {"this_property": ["HSE06 single point with band energies (8 atoms, 3×3×3 k-mesh, bands at 7 k-points, spin-polarised): 25 s on 16 vCPUs (AMD EPYC 9R45)."]}}